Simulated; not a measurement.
{"material": "amorphous Ge₁O₁.₇₁N₀.₁₉ on GaN", "family": "amorphous insulators on GaN and silicon carbide", "design": {"channel": "GaN", "host": "Ge", "guest": null, "share": 0.5, "nitrogen": 0.1}, "what": "one cell of amorphous Ge₁O₁.₇₁N₀.₁₉", "formula": "Ge40N8O68", "method": "Quenched from the melt with the learned potential PET-MAD, which also gave the vibrations, and relaxed with its cell in r²SCAN (our DFT code). The gap with vibrations is from one snapshot, so its difference from the gap at rest is noisy. A gap is at Γ. It passes over one filled level for every 20 anions, and up to as many empty ones that are spread over fewer than ten atoms. The optical permittivity is from r²SCAN in VASP.", "check_against_measurements": {"summary": "Barriers for holes were compared with 18 photoemission values from three groups, mostly of simple oxides on GaN. A change of insulator within one group's values was 0.63 eV off, against 1.03 eV for predicting no change, but among the metal oxides alone it was hardly better than predicting no change. Barriers for electrons failed the same check (1.6 eV off, no better than no change), and oxynitrides, the interface's own dipole and the other properties are unchecked.", "properties": {"barrier for holes": {"bar": "missed, with an error in a change of 0.63 eV, where 0.5 was allowed and predicting no change gives 1.03", "least_change_taken_as_resolved": "0.65 eV"}}, "failed": {"barrier for electrons": "an error in a change of 1.63 eV, against a bar of 0.50 and 1.60 for predicting no change"}}, "known_limit": "Against 12 measured cases on GaN and SiC, ten of this method's conduction edges were within about 0.8 eV, as often high as low. MgO's was about 3 eV too low, and that of an oxide of Al and Ti 1.5 eV too high. So a change in the barrier for electrons between insulators was no better than predicting none.", "caveats": ["By our own rule, a cell is partly crystallised if its cations' strongest Bragg peak is over half a perfect crystal's. Glassy ones have 0.15 to 0.4 of it, and some lie between.", "The hybrid's gaps of these glasses can miss those of real films by about 2 eV either way. Silica's is 9.9 eV against a measured 8.9 (Afanas'ev and Stesmans, 2000), and MgO's barriers on GaN are 2.3 eV for holes and 0.1 for electrons, against a measured 1.2 and 2.8 (Supardan and colleagues, 2019)."], "quench_ps": 15.0, "partly_crystallised": false, "density_g_cm3": 3.521, "optical_permittivity_zz": 2.639, "gap_ev": {"r2scan": 3.246, "hse06": 4.392, "dielectric_dependent_pbe0": 6.458, "dielectric_dependent_pbe0_with_vibrations": 6.26}, "cations": {"Ge": {"anions_around": 4.025, "median_bond_angstrom": 1.756}}, "largest_force_left_ev_angstrom": 0.044, "structure_from_learned_potential": {"lattice_angstrom": [[12.478, 0.0, 0.0], [0.0, 12.478, 0.0], [0.0, 0.0, 12.478]], "sites_fractional": [["Ge", 0.6327, 0.9597, 0.7382], ["O", 0.7347, 0.3996, 0.0414], ["O", 0.6995, 0.6134, 0.0321], ["O", 0.5834, 0.3342, 0.6427], ["O", 0.5278, 0.8724, 0.5039], ["O", 0.2641, 0.6486, 0.529], ["Ge", 0.7723, 0.2107, 0.4551], ["Ge", 0.5366, 0.4319, 0.2888], ["O", 0.3753, 0.0727, 0.5788], ["Ge", 0.1995, 0.6595, 0.1671], ["O", 0.3059, 0.6293, 0.0818], ["O", 0.4152, 0.2729, 0.4782], ["Ge", 0.3586, 0.9633, 0.9233], ["Ge", 0.2919, 0.564, 0.9566], ["O", 0.5753, 0.4199, 0.4372], ["O", 0.6799, 0.9519, 0.8711], ["O", 0.4103, 0.4933, 0.5804], ["Ge", 0.4427, 0.873, 0.6188], ["O", 0.8851, 0.1361, 0.771], ["O", 0.2054, 0.4943, 0.6882], ["Ge", 0.5585, 0.218, 0.1334], ["Ge", 0.8923, 0.3871, 0.5848], ["O", 0.0699, 0.9385, 0.2006], ["O", 0.563, 0.7556, 0.8908], ["Ge", 0.4307, 0.0011, 0.1122], ["Ge", 0.1228, 0.3336, 0.4515], ["O", 0.2009, 0.5859, 0.2844], ["N", 0.0303, 0.7792, 0.381], ["O", 0.9207, 0.5756, 0.9871], ["O", 0.8916, 0.9456, 0.6458], ["O", 0.3914, 0.6081, 0.8709], ["O", 0.8761, 0.3516, 0.7202], ["O", 0.9095, 0.3068, 0.1616], ["O", 0.112, 0.4822, 0.094], ["Ge", 0.3356, 0.8508, 0.2963], ["Ge", 0.4496, 0.3819, 0.9733], ["O", 0.1344, 0.2693, 0.1072], ["O", 0.532, 0.3024, 0.2447], ["O", 0.8028, 0.3442, 0.4855], ["Ge", 0.483, 0.5354, 0.4702], ["Ge", 0.282, 0.4783, 0.3208], ["O", 0.8854, 0.7305, 0.6723], ["Ge", 0.2688, 0.5132, 0.5655], ["O", 0.0252, 0.361, 0.5482], ["N", 0.3073, 0.4172, 0.9833], ["O", 0.0803, 0.6883, 0.0997], ["Ge", 0.0362, 0.2697, 0.2104], ["Ge", 0.5342, 0.7684, 0.4115], ["O", 0.4325, 0.9032, 0.2128], ["O", 0.193, 0.2159, 0.49], ["Ge", 0.9755, 0.0301, 0.2449], ["Ge", 0.0566, 0.5828, 0.0085], ["Ge", 0.5476, 0.2955, 0.5146], ["Ge", 0.8309, 0.258, 0.8146], ["O", 0.6546, 0.8545, 0.0874], ["Ge", 0.4345, 0.7396, 0.8359], ["N", 0.2264, 0.4369, 0.4504], ["O", 0.3142, 0.0499, 0.8245], ["Ge", 0.1189, 0.859, 0.3072], ["Ge", 0.1332, 0.5931, 0.7608], ["Ge", 0.8087, 0.2837, 0.066], ["O", 0.7831, 0.5744, 0.81], ["Ge", 0.2814, 0.7419, 0.634], ["O", 0.9115, 0.9821, 0.3603], ["O", 0.875, 0.0593, 0.1506], ["O", 0.5155, 0.4747, 0.0583], ["O", 0.3023, 0.0036, 0.0501], ["O", 0.8798, 0.2651, 0.9462], ["O", 0.6324, 0.1965, 0.4665], ["N", 0.7016, 0.1907, 0.1162], ["N", 0.4891, 0.9637, 0.7208], ["O", 0.8582, 0.1437, 0.5418], ["O", 0.3392, 0.8269, 0.8958], ["O", 0.6857, 0.8445, 0.6705], ["O", 0.4836, 0.2547, 0.0216], ["O", 0.5631, 0.6475, 0.4803], ["Ge", 0.6988, 0.8561, 0.2206], ["O", 0.4008, 0.7509, 0.3665], ["O", 0.1699, 0.7216, 0.7168], ["Ge", 0.8343, 0.071, 0.6588], ["Ge", 0.2143, 0.3834, 0.094], ["O", 0.6151, 0.7767, 0.3003], ["O", 0.2263, 0.7889, 0.2209], ["O", 0.8276, 0.8095, 0.248], ["O", 0.7999, 0.1817, 0.323], ["O", 0.0715, 0.3511, 0.3207], ["O", 0.6941, 0.276, 0.8339], ["O", 0.3044, 0.8684, 0.5774], ["O", 0.4924, 0.1051, 0.1807], ["O", 0.4983, 0.3884, 0.8429], ["O", 0.7907, 0.7712, 0.9259], ["O", 0.8059, 0.8147, 0.4737], ["O", 0.9995, 0.5603, 0.7578], ["O", 0.5145, 0.1606, 0.787], ["Ge", 0.403, 0.0978, 0.7226], ["Ge", 0.8135, 0.8331, 0.6127], ["O", 0.2366, 0.9267, 0.3594], ["N", 0.4203, 0.7397, 0.6903], ["O", 0.6951, 0.069, 0.6748], ["N", 0.1575, 0.5854, 0.9032], ["Ge", 0.9003, 0.8383, 0.3697], ["O", 0.8569, 0.523, 0.5889], ["Ge", 0.6505, 0.4979, 0.0893], ["Ge", 0.7571, 0.0993, 0.217], ["Ge", 0.6651, 0.8355, 0.9484], ["Ge", 0.3173, 0.2008, 0.5555], ["N", 0.4246, 0.5142, 0.3356], ["O", 0.6808, 0.9913, 0.2605], ["O", 0.0444, 0.1469, 0.2741], ["O", 0.4899, 0.9715, 0.9856], ["Ge", 0.5681, 0.287, 0.7747], ["O", 0.6419, 0.5037, 0.2308], ["O", 0.2875, 0.386, 0.2153], ["Ge", 0.802, 0.6328, 0.9368], ["Ge", 0.8755, 0.5971, 0.7055], ["O", 0.332, 0.2296, 0.6924]]}, "structure_after_r2scan": {"lattice_angstrom": [[12.146, 0.11, 0.085], [0.11, 13.147, 0.063], [0.085, 0.063, 12.125]], "sites_fractional": [["Ge", 0.6316, 0.9577, 0.7332], ["O", 0.738, 0.3953, 0.0254], ["O", 0.6877, 0.605, 0.0283], ["O", 0.5917, 0.3229, 0.6461], ["O", 0.5318, 0.8592, 0.5013], ["O", 0.2763, 0.6427, 0.5282], ["Ge", 0.7796, 0.2058, 0.4569], ["Ge", 0.5356, 0.4247, 0.2861], ["O", 0.3695, 0.0762, 0.5696], ["Ge", 0.1986, 0.6693, 0.1791], ["O", 0.3049, 0.625, 0.0931], ["O", 0.4149, 0.2781, 0.4814], ["Ge", 0.3524, 0.9601, 0.9231], ["Ge", 0.2918, 0.569, 0.9623], ["O", 0.5811, 0.4161, 0.4373], ["O", 0.6848, 0.95, 0.8675], ["O", 0.4197, 0.4924, 0.5859], ["Ge", 0.442, 0.8673, 0.6178], ["O", 0.8874, 0.1251, 0.7718], ["O", 0.214, 0.5032, 0.7021], ["Ge", 0.5462, 0.2184, 0.1374], ["Ge", 0.8894, 0.3822, 0.5923], ["O", 0.0818, 0.9562, 0.1951], ["O", 0.5642, 0.7619, 0.8926], ["Ge", 0.4321, 0.0041, 0.1114], ["Ge", 0.124, 0.3417, 0.4565], ["O", 0.1994, 0.5967, 0.2984], ["N", 0.0405, 0.7959, 0.3767], ["O", 0.9132, 0.5824, 0.9902], ["O", 0.8967, 0.9378, 0.6487], ["O", 0.3948, 0.6164, 0.8775], ["O", 0.869, 0.3394, 0.7277], ["O", 0.902, 0.3099, 0.1667], ["O", 0.0954, 0.4849, 0.1006], ["Ge", 0.3486, 0.8504, 0.2906], ["Ge", 0.4413, 0.3787, 0.9726], ["O", 0.1339, 0.2814, 0.1084], ["O", 0.5176, 0.3003, 0.2502], ["O", 0.8103, 0.3323, 0.4868], ["Ge", 0.4926, 0.5323, 0.4701], ["Ge", 0.2809, 0.4885, 0.3245], ["O", 0.8844, 0.7219, 0.6517], ["Ge", 0.2745, 0.5146, 0.5724], ["O", 0.0297, 0.3663, 0.5632], ["N", 0.3004, 0.4282, 0.9827], ["O", 0.0732, 0.6884, 0.1136], ["Ge", 0.0323, 0.2738, 0.2146], ["Ge", 0.5423, 0.7587, 0.4097], ["O", 0.4488, 0.9057, 0.2094], ["O", 0.1921, 0.2251, 0.485], ["Ge", 0.9805, 0.0415, 0.2411], ["Ge", 0.0502, 0.5895, 0.0198], ["Ge", 0.5512, 0.2963, 0.5141], ["Ge", 0.8307, 0.2409, 0.8173], ["O", 0.6519, 0.8625, 0.0865], ["Ge", 0.4326, 0.7427, 0.8417], ["N", 0.2254, 0.4429, 0.4572], ["O", 0.3043, 0.0414, 0.8208], ["Ge", 0.1283, 0.8747, 0.3016], ["Ge", 0.1304, 0.5987, 0.7651], ["Ge", 0.8043, 0.282, 0.0667], ["O", 0.7728, 0.5857, 0.8041], ["Ge", 0.2825, 0.7379, 0.6295], ["O", 0.917, 0.9897, 0.3591], ["O", 0.8766, 0.0656, 0.1438], ["O", 0.5132, 0.4634, 0.0573], ["O", 0.2975, 0.9985, 0.0558], ["O", 0.8829, 0.249, 0.9504], ["O", 0.6349, 0.1991, 0.4628], ["N", 0.6942, 0.1954, 0.1199], ["N", 0.4846, 0.9615, 0.7141], ["O", 0.8674, 0.1361, 0.5417], ["O", 0.3359, 0.8289, 0.9025], ["O", 0.6865, 0.8432, 0.6727], ["O", 0.4661, 0.2563, 0.0258], ["O", 0.5715, 0.6404, 0.4757], ["Ge", 0.7018, 0.8669, 0.2198], ["O", 0.4083, 0.7465, 0.3563], ["O", 0.1647, 0.7189, 0.7117], ["Ge", 0.8406, 0.0604, 0.6576], ["Ge", 0.2045, 0.3952, 0.0962], ["O", 0.6297, 0.7778, 0.2994], ["O", 0.2337, 0.7952, 0.2149], ["O", 0.8384, 0.83, 0.237], ["O", 0.8069, 0.1748, 0.3217], ["O", 0.0623, 0.3525, 0.3269], ["O", 0.6895, 0.2512, 0.8432], ["O", 0.3022, 0.8596, 0.5706], ["O", 0.4831, 0.1071, 0.1817], ["O", 0.4925, 0.3726, 0.8387], ["O", 0.791, 0.7684, 0.9299], ["O", 0.8058, 0.8292, 0.4666], ["O", 0.9959, 0.5622, 0.7528], ["O", 0.5122, 0.1484, 0.7821], ["Ge", 0.3968, 0.0908, 0.7181], ["Ge", 0.8166, 0.8331, 0.6099], ["O", 0.2517, 0.9303, 0.3532], ["N", 0.4214, 0.7427, 0.6928], ["O", 0.6966, 0.0587, 0.6648], ["N", 0.1541, 0.5979, 0.911], ["Ge", 0.9075, 0.853, 0.3639], ["O", 0.846, 0.5108, 0.5917], ["Ge", 0.6523, 0.4879, 0.0811], ["Ge", 0.7545, 0.1006, 0.2151], ["Ge", 0.6666, 0.8396, 0.9463], ["Ge", 0.3162, 0.2018, 0.5537], ["N", 0.4289, 0.5137, 0.3349], ["O", 0.6782, 0.9958, 0.2583], ["O", 0.047, 0.1534, 0.2717], ["O", 0.4889, 0.9771, 0.9787], ["Ge", 0.5639, 0.2699, 0.7772], ["O", 0.6501, 0.483, 0.2265], ["O", 0.2807, 0.3997, 0.219], ["Ge", 0.7933, 0.6366, 0.935], ["Ge", 0.8697, 0.5973, 0.6962], ["O", 0.3263, 0.2199, 0.696]]}, "run_times": ["r²SCAN and HSE06 on the channel's crystal in our DFT code (4 atoms): 11 s on 16 vCPUs (Intel Xeon).", "melt, quench and vibrations of the glass with PET-MAD, 6 runs (116 atoms): 1,190 to 2,680 s each on 4 vCPUs (AMD EPYC, Intel Xeon).", "r²SCAN relaxation of the glass in our DFT code, 6 runs (116 atoms): 173 to 667 s each on 16 vCPUs (AMD EPYC).", "levels of the glass in our DFT code, once with HSE06 and twice with dielectric-dependent PBE0, 6 runs (116 atoms): 464 to 934 s each on 16 vCPUs (AMD EPYC).", "melt and quench of the insulator on the channel with PET-MAD, 10 runs (299 atoms): 878 to 6,453 s each on 16 vCPUs (AMD EPYC, Intel Xeon).", "r²SCAN relaxation of the stack in our DFT code, 10 runs (389 atoms): 375 to 1,985 s each on 16 vCPUs (AMD EPYC, Intel Xeon)."]}